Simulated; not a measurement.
{"material": "amorphous SiO₂/largely crystalline HfO₂ with an oxide layer of 50% Bi and 50% Rb", "family": "dipole layers between amorphous silica and largely crystalline hafnia", "design": {"dopant": "Rb", "codopant": "Bi", "share": 50}, "added_cations_1e14_per_cm2": {"Bi": 3.63, "Rb": 3.63}, "method": "Learned potentials made this structure. NEP89 quenched the two films, and PET-MAD relaxed them, and then, with every mass set to 25 u, melted the middle of the stack at 5000 K, held it at 3200 K for 4.5 ps, cooled it to 1400 K in 9 ps and then to 100 K, and relaxed it. r²SCAN at 500 eV (PAW, Γ point, dipole correction) then relaxed it for up to 12 steps, towards 0.12 eV/Å. Atoms tagged 0 stayed where the potentials put them, and those tagged 2 moved as one body. The undoped stacks' and crystalline oxides' values were calculated beforehand in the DFT code, with the same PAW files. A threshold shift is the vacuum step of a blank, which is the same stack with a layer of HfO₂, less this stack's.", "check_against_measurements": "This method missed its check: for six elements, differences between mean shifts were 0.32 V off, where 0.25 was allowed and predicting no change gives 0.44. That supports a large change's direction, and not its size. The other quantities are unchecked. No measured shift was compared for Bi. No measured shift was compared for Rb.", "limits": "There is no silicon channel, gate metal or fixed charge, and the layer was put at the interface by hand. The potentials have no explicit long-range electrostatics. PET-MAD's energies favour large dipoles more than r²SCAN's do, so it probably exaggerates differences between layers. The slab's free faces can set its gap. The melt's height is fixed by an assumed volume for each oxide, which the added thickness mostly repeats.", "note": "This is one small glass. Its step scatters from glass to glass by 0.6 to 1.2 V, depending on the layer, so only the mean of many is a prediction. A state's shares are as the DFT code divides it among the atoms, and another division would give other shares.", "zero_of_the_shifts": "The blank only adds HfO₂ to HfO₂, which should shift nothing, yet its vacuum step lies 0.26 ± 0.05 V from that of the stack with no layer, for an unknown cause. So the zero of these shifts is unsure by about that much, and those from the blank were mostly more negative than the measured ones.", "threshold_shift_of_all_cells_V": {"mean": -1.422, "standard_error": 0.084, "cells": 125, "mean_from_the_stack_with_no_layer": -1.171}, "r2SCAN": {"vacuum_step_hafnia_less_silica_eV": -0.259, "slab_gap_eV": 3.309, "highest_filled_state_shares": {"O": 0.9, "Si": 0.0, "Hf": 0.04, "Rb": 0.0, "Bi": 0.06}, "lowest_empty_state_shares": {"O": 0.39, "Si": 0.03, "Hf": 0.03, "Rb": 0.01, "Bi": 0.54}, "threshold_shift_V": -0.475, "largest_force_left_eV_per_angstrom": 0.038, "dopants": {"Bi": {"effective_coordination_number": 3.46, "oxygen_bond_angstrom": 2.146, "share_of_its_oxygens_on_Si": 0.53, "share_of_its_oxygens_on_Hf": 0.53}, "Rb": {"effective_coordination_number": 5.95, "oxygen_bond_angstrom": 2.963, "share_of_its_oxygens_on_Si": 0.8, "share_of_its_oxygens_on_Hf": 0.28}}, "Si_O_Si_bridges": 42, "oxygens_on_one_Si": 12, "O_O_bonds": 0}, "structure_from_the_learned_potentials": {"cell_angstrom": [10.5, 10.5, 30.0], "elements": "O O Si O O O O O O O Si O O O Si Si O O Si Si O O Si Si O O Si O Si Si O Si Si Si Si Si O Si Si O Si O Si O O O O O Si O O O O O O Si O O O O O O O Si O O Si O O O O O O Hf Hf Hf O O O Hf O O O O O Hf O O O Hf Hf Hf O O O Hf O O O O O Hf O O O O O O O Hf O O O O Hf O Hf O O Hf Hf O O O Hf O O O O O Hf O Hf Hf Hf Hf O Hf O O O Hf O Hf Rb Bi Bi O O O Rb O O Rb Rb O Bi O O Bi", "tags": "1010001011010010111101101000001110001111111110101111000010000010000101112211222121112211111212222121121221212212111112122111222222211112111222211111111111111111", "positions_angstrom": [[8.437, 8.887, 10.28], [10.096, 2.97, 6.357], [1.173, 9.755, 11.653], [10.276, 7.886, 8.48], [8.275, 9.634, 7.837], [0.673, 5.413, 7.598], [8.433, 5.467, 10.472], [6.567, 9.819, 5.692], [1.091, 6.175, 10.011], [1.131, 0.433, 12.765], [7.968, 6.648, 6.706], [6.262, 6.136, 13.593], [10.433, 0.871, 7.901], [6.603, 4.826, 8.698], [6.35, 7.721, 13.272], [10.237, 1.318, 6.347], [3.713, 4.754, 13.634], [0.795, 10.378, 15.446], [8.334, 0.391, 14.01], [1.367, 4.9, 10.999], [8.426, 7.992, 5.85], [3.978, 1.95, 11.424], [2.833, 6.021, 13.173], [3.906, 7.888, 8.256], [3.527, 6.67, 11.834], [9.047, 0.356, 5.722], [1.273, 0.52, 8.732], [5.052, 3.951, 6.876], [8.095, 9.594, 6.224], [8.754, 8.41, 8.788], [6.92, 0.848, 14.583], [3.916, 8.152, 11.38], [3.228, 2.538, 10.171], [2.573, 0.771, 6.192], [4.541, 2.48, 7.327], [5.128, 10.182, 6.357], [2.676, 9.127, 11.816], [0.679, 1.018, 14.278], [8.787, 8.958, 11.87], [7.885, 7.854, 12.634], [6.979, 4.685, 10.237], [5.338, 8.441, 12.134], [1.904, 6.827, 15.782], [2.625, 4.057, 10.458], [1.442, 5.464, 12.523], [2.347, 10.496, 7.628], [8.79, 0.274, 17.129], [4.578, 6.407, 8.107], [9.215, 4.014, 10.271], [0.031, 3.938, 11.161], [5.706, 4.926, 11.141], [7.782, 3.212, 10.558], [7.896, 7.128, 8.275], [5.435, 1.147, 7.039], [3.135, 2.264, 6.531], [9.962, 4.317, 7.319], [8.305, 10.417, 12.406], [4.354, 2.448, 8.934], [2.32, 7.533, 8.017], [6.473, 6.124, 6.349], [8.878, 5.3, 6.596], [1.109, 0.936, 5.512], [4.142, 8.395, 9.783], [0.96, 6.769, 8.492], [9.624, 3.639, 8.766], [4.681, 8.892, 7.242], [5.628, 5.337, 7.499], [1.919, 1.815, 9.467], [3.78, 10.468, 5.433], [10.404, 8.754, 12.022], [9.586, 1.422, 14.12], [0.959, 10.066, 10.041], [5.797, 5.648, 22.556], [7.052, 2.146, 24.138], [8.527, 3.755, 19.173], [5.827, 2.31, 20.416], [8.52, 5.65, 22.743], [5.797, 2.147, 22.556], [5.76, 0.397, 24.513], [3.379, 7.606, 18.929], [5.758, 7.403, 24.512], [5.027, 8.733, 18.62], [1.561, 5.268, 15.531], [10.028, 2.28, 18.884], [0.505, 3.899, 24.504], [9.636, 7.398, 23.031], [6.85, 5.837, 18.576], [9.446, 5.612, 18.984], [7.661, 9.455, 19.534], [10.007, 9.183, 16.479], [8.962, 0.443, 19.063], [7.054, 9.145, 24.138], [10.276, 0.338, 20.762], [3.272, 2.149, 22.752], [5.8, 9.144, 22.554], [9.634, 3.898, 23.03], [0.505, 0.398, 24.505], [7.056, 7.282, 20.586], [8.522, 9.148, 22.744], [4.543, 3.89, 20.94], [8.258, 8.022, 17.077], [4.384, 7.401, 23.042], [8.687, 9.5, 14.867], [8.201, 7.397, 24.561], [2.946, 3.899, 24.564], [1.454, 4.828, 18.576], [5.758, 3.901, 24.513], [2.44, 1.919, 19.531], [8.199, 3.898, 24.556], [1.796, 9.147, 24.138], [2.405, 9.359, 19.388], [0.504, 7.398, 24.505], [4.536, 7.459, 20.895], [2.805, 7.32, 17.024], [5.764, 5.685, 20.384], [1.875, 4.018, 20.866], [0.806, 2.303, 20.49], [0.548, 5.642, 22.548], [9.826, 3.852, 20.916], [1.798, 5.646, 24.136], [7.053, 5.648, 24.137], [1.833, 7.107, 20.256], [5.059, 0.429, 20.804], [10.175, 9.03, 18.637], [9.635, 0.399, 23.032], [3.269, 9.151, 22.752], [2.945, 0.399, 24.567], [3.27, 5.65, 22.75], [0.544, 2.146, 22.55], [8.201, 0.397, 24.559], [4.386, 0.399, 23.043], [3.068, 3.26, 17.16], [8.405, 7.381, 19.078], [0.794, 8.918, 20.376], [5.867, 9.059, 20.391], [4.386, 3.901, 23.041], [0.473, 7.578, 15.856], [3.146, 3.818, 19.157], [4.229, 5.656, 18.984], [0.546, 9.144, 22.55], [8.518, 2.148, 22.744], [1.798, 2.148, 24.136], [2.944, 7.399, 24.565], [0.589, 5.525, 20.3], [9.511, 5.87, 14.082], [5.94, 4.458, 17.192], [1.143, 3.5, 16.53], [7.792, 3.585, 17.33], [5.189, 3.014, 18.61], [6.049, 8.525, 14.617], [3.392, 0.488, 17.485], [2.636, 7.158, 14.311], [7.062, 4.054, 20.535], [4.068, 0.568, 13.711], [6.337, 0.688, 10.196], [7.581, 1.744, 19.648], [5.579, 4.22, 13.088], [9.822, 7.428, 20.8], [1.6, 2.256, 14.675], [6.88, 9.6, 16.269]]}, "structure_after_r2SCAN": {"cell_angstrom": [10.5, 10.5, 30.0], "elements": "O O Si O O O O O O O Si O O O Si Si O O Si Si O O Si Si O O Si O Si Si O Si Si Si Si Si O Si Si O Si O Si O O O O O Si O O O O O O Si O O O O O O O Si O O Si O O O O O O Hf Hf Hf O O O Hf O O O O O Hf O O O Hf Hf Hf O O O Hf O O O O O Hf O O O O O O O Hf O O O O Hf O Hf O O Hf Hf O O O Hf O O O O O Hf O Hf Hf Hf Hf O Hf O O O Hf O Hf Rb Bi Bi O O O Rb O O Rb Rb O Bi O O Bi", "tags": "1010001011010010111101101000001110001111111110101111000010000010000101112211222121112211111212222121121221212212111112122111222222211112111222211111111111111111", "positions_angstrom": [[8.448, 8.878, 10.269], [10.096, 2.97, 6.357], [1.195, 9.785, 11.591], [10.276, 7.886, 8.48], [8.275, 9.634, 7.837], [0.673, 5.413, 7.598], [8.427, 5.449, 10.475], [6.567, 9.819, 5.692], [1.07, 6.165, 10.0], [1.174, 0.579, 12.55], [7.968, 6.648, 6.706], [6.312, 6.223, 13.563], [10.433, 0.871, 7.901], [6.603, 4.826, 8.698], [6.373, 7.813, 13.252], [10.237, 1.318, 6.347], [3.766, 4.83, 13.592], [0.911, 10.682, 15.197], [8.388, 0.634, 13.775], [1.37, 4.892, 10.981], [8.426, 7.992, 5.85], [3.974, 1.932, 11.412], [2.881, 6.068, 13.074], [3.906, 7.888, 8.256], [3.559, 6.651, 11.688], [9.047, 0.356, 5.722], [1.273, 0.52, 8.732], [5.052, 3.951, 6.876], [8.095, 9.594, 6.224], [8.754, 8.41, 8.788], [6.961, 1.099, 14.288], [3.926, 8.165, 11.341], [3.225, 2.532, 10.168], [2.573, 0.771, 6.192], [4.541, 2.48, 7.327], [5.128, 10.182, 6.357], [2.681, 9.131, 11.77], [0.74, 1.286, 14.004], [8.82, 9.048, 11.843], [7.902, 7.982, 12.635], [6.981, 4.654, 10.234], [5.331, 8.477, 12.112], [2.01, 7.084, 15.535], [2.623, 4.052, 10.427], [1.475, 5.495, 12.482], [2.347, 10.496, 7.628], [8.941, 0.577, 16.826], [4.578, 6.407, 8.107], [9.219, 4.003, 10.276], [0.039, 3.928, 11.16], [5.719, 4.872, 11.154], [7.792, 3.188, 10.544], [7.896, 7.128, 8.275], [5.435, 1.147, 7.039], [3.135, 2.264, 6.531], [9.962, 4.317, 7.319], [8.372, 10.566, 12.202], [4.354, 2.448, 8.934], [2.32, 7.533, 8.017], [6.473, 6.124, 6.349], [8.878, 5.3, 6.596], [1.109, 0.936, 5.512], [4.17, 8.444, 9.754], [0.96, 6.769, 8.492], [9.624, 3.639, 8.766], [4.681, 8.892, 7.242], [5.628, 5.337, 7.499], [1.915, 1.81, 9.466], [3.78, 10.468, 5.433], [10.428, 8.817, 12.025], [9.643, 1.671, 13.843], [0.964, 10.02, 9.979], [6.03, 5.969, 22.208], [7.284, 2.467, 23.789], [8.733, 4.079, 18.818], [6.051, 2.629, 20.075], [8.753, 5.972, 22.394], [6.03, 2.468, 22.207], [5.992, 0.719, 24.164], [3.588, 7.913, 18.61], [5.991, 7.724, 24.163], [5.249, 9.038, 18.266], [1.63, 5.533, 15.279], [10.237, 2.599, 18.529], [0.738, 4.22, 24.155], [9.869, 7.72, 22.682], [7.071, 6.154, 18.269], [9.667, 5.93, 18.64], [7.858, 9.785, 19.21], [10.139, 9.47, 16.192], [9.168, 0.766, 18.744], [7.287, 9.466, 23.789], [10.508, 0.662, 20.414], [3.505, 2.47, 22.403], [6.033, 9.465, 22.206], [9.867, 4.22, 22.681], [0.738, 0.719, 24.156], [7.27, 7.606, 20.286], [8.754, 9.469, 22.395], [4.762, 4.214, 20.582], [8.4, 8.306, 16.811], [4.617, 7.722, 22.693], [8.767, 9.759, 14.628], [8.434, 7.718, 24.212], [3.179, 4.22, 24.215], [1.667, 5.14, 18.23], [5.991, 4.222, 24.164], [2.645, 2.242, 19.182], [8.432, 4.22, 24.208], [2.029, 9.469, 23.789], [2.615, 9.671, 19.033], [0.737, 7.72, 24.156], [4.748, 7.775, 20.534], [2.937, 7.592, 16.741], [5.982, 6.001, 20.061], [2.1, 4.34, 20.518], [1.014, 2.627, 20.144], [0.78, 5.964, 22.199], [10.045, 4.174, 20.556], [2.031, 5.968, 23.788], [7.286, 5.97, 23.789], [2.051, 7.425, 19.92], [5.278, 0.748, 20.446], [10.376, 9.353, 18.306], [9.868, 0.721, 22.683], [3.502, 9.472, 22.403], [3.178, 0.72, 24.218], [3.503, 5.971, 22.402], [0.777, 2.468, 22.201], [8.434, 0.718, 24.21], [4.618, 0.721, 22.694], [3.285, 3.565, 16.798], [8.613, 7.68, 18.797], [1.013, 9.238, 20.034], [6.077, 9.382, 20.054], [4.619, 4.222, 22.692], [0.594, 7.857, 15.569], [3.359, 4.137, 18.816], [4.474, 5.958, 18.611], [0.779, 9.465, 22.201], [8.75, 2.469, 22.395], [2.031, 2.469, 23.787], [3.177, 7.72, 24.216], [0.807, 5.843, 19.958], [9.495, 5.968, 14.104], [6.117, 4.819, 16.883], [1.33, 3.724, 16.241], [7.993, 3.957, 16.967], [5.392, 3.308, 18.258], [6.083, 8.643, 14.582], [3.672, 0.823, 17.209], [2.783, 7.341, 14.079], [7.28, 4.374, 20.193], [4.077, 0.507, 13.641], [6.302, 0.688, 10.231], [7.795, 2.083, 19.293], [5.645, 4.277, 13.137], [10.048, 7.745, 20.459], [1.661, 2.544, 14.328], [6.99, 9.834, 16.109]]}, "run_times": ["melt and quench of 2 cells with the learned potential PET-MAD, 64 runs (160 atoms): 1,852 to 6,949 s each on 4 vCPUs (AMD EPYC, Intel Xeon).", "r²SCAN relaxation, 125 runs (160 atoms): 99 to 931 s each on 16 vCPUs (AMD EPYC, Intel Xeon).", "HSE06 single point, 3 runs (160 atoms): 389 to 431 s each on 16 vCPUs (AMD EPYC)."]}